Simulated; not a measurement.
{"formula": "MgZrRh", "space_group": "Pnma", "property": "electric field gradients and quadrupole couplings", "method": {"name": "r²SCAN", "program": "dft", "known_error": "In our tests on 74 crystals, 83 quadrupole couplings of various elements lay typically 10% from the measured ones, and within 25% four times in five, though small ones can be far off."}, "notes": ["The gradients are for atoms at rest. Vzz is the tensor's principal value of largest size. A coupling is the size of eQVzz/h, for the isotope's tabulated quadrupole moment Q (Stone, IAEA, INDC(NDS)-0833, 2021)."], "caution": "Some of these results are doubtful; see the notes after them.", "values": {"sites": {"Mg": {"Vzz_1e21_V_per_m2": -0.68, "asymmetry": 0.61, "Vzz_axis": "towards a neighbouring Rh", "isotope": "25Mg", "quadrupole_coupling_size_MHz": 3.25, "highest_NQR_line_MHz": 0.918}, "Zr": {"Vzz_1e21_V_per_m2": 1.77, "asymmetry": 0.33, "isotope": "91Zr", "quadrupole_coupling_size_MHz": 7.54, "highest_NQR_line_MHz": 2.22}, "Rh": {"Vzz_1e21_V_per_m2": 6.39, "asymmetry": 0.63}}}, "structure": {"cell": {"a": 5.609, "b": 4.735, "c": 8.202}, "sites": [["Mg", "4c", 0.013, 0.25, 0.2248], ["Zr", "4c", 0.1817, 0.25, 0.5887], ["Rh", "4c", 0.2074, 0.25, 0.9287]], "relaxed_in": "r²SCAN", "starting_structure": "a guess, made by putting other elements into another crystal's structure, and relaxing or resizing it with learned potentials"}, "ground_state": {"method": "r²SCAN", "program": "dft", "energy_above_hull_meV_per_atom": 0, "magnetic_order": "none"}, "notes_on_the_results": {"notes": ["At Zr and Rh, a coarser mesh of k-points may change the gradient by up to a quarter, or by 0.04 × 10²¹ V/m² where it is small.", "The remaining notes are on the crystal's structure and ground state.", "Learned potentials relaxed some other structures of this formula and put them higher, and DFT didn't calculate them, so one may still be lower."]}, "run_times": {"this_property": ["r²SCAN single point with electric field gradients, 2 runs (12 atoms): 8 s (864 k-points) and 12 s (420 k-points) on 16 vCPUs."]}}